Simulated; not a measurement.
{"formula": "NiCuAl2", "space_group": "Fm-3m", "property": "relaxed structure and formation energy", "method": {"name": "r²SCAN", "program": "dft", "known_error": "On alloys and other crystals with few anions or none in our tests, it missed measured formation enthalpies by 0.05 eV per atom and volumes by 1.5% on average. Its competing phases and elements may have used any of our builds. Put on one zero, their energies agreed within 0.13 meV per atom in nine of ten, but about one magnetic run in fifty ended in another state."}, "notes": ["A learned potential took the relaxation's first steps, and DFT finished it. No distortion of lower symmetry was looked for, except any that an order of spins or orbitals brings, so the crystal may be unstable against one.", "The hull is built from a list of measured and predicted phases of these elements, in the same method. Most of those were relaxed by a learned potential and then loosely by DFT, which in a few left the potential's cell as it was.", "In our tests the cohesive energies of 22 transition metals missed by 0.4 eV per atom on average, and a compound carries its elements' errors in proportion.", "The states at the Fermi level are averaged over about 0.1 eV.", "The formation energy is relative to ferromagnetic fcc Ni, fcc Cu and fcc Al."], "caution": "Some of these results are doubtful; see the notes after them.", "values": {"formation_energy_eV_per_atom": -0.465, "energy_above_hull_meV_per_atom": 24, "cohesive_energy_eV_per_atom": 4.4, "band_gap_eV": 0.0, "states_at_fermi_level_per_eV_per_atom": 0.22, "unenhanced_sommerfeld_coefficient_mJ_per_K2_per_mol_of_atoms": 0.52, "density_g_per_cm3": 5.97, "volume_Å3_per_atom": 12.25, "magnetic_order": "none", "dimensions_of_bonding": 3, "is_polar": false, "nearest_neighbours_Å": {"Cu–Al": 2.52, "Ni–Al": 2.52}, "neighbours": {"Ni": "8 Al at 2.52 Å and 6 Cu at 2.90 Å", "Cu": "8 Al at 2.52 Å and 6 Ni at 2.90 Å", "Al": "4 Ni at 2.52 Å, 4 Cu at 2.52 Å and 6 Al at 2.90 Å"}, "lowest_mixture_of_other_formulas": [{"formula": "Ni2Al3", "space_group": "P-3m1", "share_of_atoms": 0.526, "formation_energy_eV_per_atom": -0.64, "structure_is_from": "the Materials Project"}, {"formula": "Cu9Al4", "space_group": "P-43m", "share_of_atoms": 0.342, "formation_energy_eV_per_atom": -0.23, "structure_is_from": "the Materials Project"}, {"formula": "Ni3CuAl6", "space_group": "Pm", "share_of_atoms": 0.132, "formation_energy_eV_per_atom": -0.556, "structure_is_from": "our own calculations"}], "energy_above_that_mixture_meV_per_atom": 24}, "structure": {"cell": {"a": 5.809}, "sites": [["Ni", "4a", 0, 0, 0], ["Cu", "4b", 0.5, 0.5, 0.5], ["Al", "8c", 0.25, 0.25, 0.25]], "relaxed_in": "r²SCAN", "before_relaxation": {"source": "a calculated one from the Alexandria database", "space_group": "Fm-3m", "cell": {"a": 5.86}, "sites": [["Ni", "4a", 0, 0, 0], ["Cu", "4b", 0.5, 0.5, 0.5], ["Al", "8c", 0.25, 0.25, 0.25]]}}, "notes_on_the_results": {"notes": ["Another structure of this formula, one from Alexandria in space group P4/mmm, lies 5 meV per atom below the crystal, which counts as a tie, and has nearly the same volume.", "No lower state came from starting with parallel spins."]}, "run_times": {"relaxation_and_ground_state": ["The learned potential PET-OMat, first guess at the structure, which DFT may not use (4 atoms): 8 s on 4 vCPUs (Intel Xeon).", "r²SCAN single point, 4 runs (4 atoms): from 5 s (9×9×9 k-mesh, light settings) to 8 s (6×6×6 k-mesh, spin-polarised) on 4 vCPUs (Intel Xeon), summing to 26 s.", "r²SCAN relaxation, 2 runs (4 atoms, 5 steps): 7 s (9×9×9 k-mesh) and 16 s (16×16×16 k-mesh) on 4 vCPUs (Intel Xeon).", "r²SCAN single point with band energies (4 atoms, 1,024 k-points, bands at 145 k-points): 12 s on 4 vCPUs (Intel Xeon).", "Together these used 4.6 vCPU-minutes."]}}